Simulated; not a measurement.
{"material": "Al₀.₀₆₂₅Ga₀.₉₃₇₅N/Al₀.₃₁₂₅Ga₀.₆₈₇₅N on GaN(0001)", "family": "junctions of wurtzite nitrides and oxides", "design": {"substrate": "GaN", "face": "0001", "first": "Al0.0625Ga0.9375N", "second": "Al0.3125Ga0.6875N"}, "junction": "Al₀.₀₆₂₅Ga₀.₉₃₇₅N/Al₀.₃₁₂₅Ga₀.₆₈₇₅N on GaN(0001)", "substrate": "GaN", "face": "0001", "method": "VASP. Each layer is strained to the substrate's lattice and relaxed in r²SCAN+rVV10. Its band edges are HSE06's, plus the shift that spin–orbit coupling gives the valence edge in r²SCAN. A superlattice of the two, relaxed in r²SCAN, lines them up. An alloy's conduction edge is the centre of its lowest unfolded valley.", "check_against_measurements": {"summary": "Against ten measured wurtzite junctions, all with GaN or ZnO as one side, changes in the barrier for holes were worse than predicting none. That comes from ScAlN on GaN, which missed a second-hand value (Jin et al., 2020, as quoted by Lonergan et al., 2026) by 0.79 eV. Our DFT code gives the same barrier within 0.01, and the cause is unchecked. Scandium was left out of these rules after that was seen. The other nine missed by 0.07 on average, where their measured barriers average only 0.11 and none is over 0.25, so they miss the bar too. Of four barriers for electrons, two came out at about half the measured value, and one at over twice it. Larger barriers are unchecked, and the gaps weren't scored.", "properties": {"barrier for electrons": {"bar": "missed, with only four measured junctions against the six needed, which were 0.18 eV off on barriers that average 0.33", "least_change_taken_as_resolved": "0.35 eV"}, "barrier for holes": {"bar": "missed, with an error in a change of 0.25 eV, or 0.09 without one junction with scandium, where predicting no change has 0.17 and the bar is half of that", "least_change_taken_as_resolved": "0.35 eV"}}, "failed": {"barrier for holes, counting one junction with scandium, which was then left out of the family": "an error in a change of 0.25 eV, against a bar of 0.09 and 0.17 for predicting no change"}}, "limits": "The atoms are at rest and the interfaces abrupt. Each layer is taken as coherent and uniform, whether or not it could be grown so. This method's gaps are mostly too small, by up to about 0.3 eV in cubic III–V compounds, 0.5 in cubic II–VI ones and 0.9 in ZnO, so it can close a narrow gap that is really open. On this polar face the layers' polarisation gives them fields. The barriers are the steps at the interfaces, without those. An alloy's small cell can split its top valence bands without any strain, which lifts its valence edge. The small cell also mixes the valleys, so the conduction edge can lie 0.3 eV above the cell's lowest level, and is then uncertain by about 0.1. The line-up is the mean over two cuts of the alloy's cell, of which the first is shown.", "definition": "A barrier is the step in energy that a carrier meets in passing from the first layer into the second, as the mean of the superlattice's two interfaces. For electrons it is the second layer's conduction edge less the first's, and for holes the first layer's valence edge less the second's.", "barriers_eV": {"HSE06": {"electrons": 0.271, "holes": 0.177}, "HSE06 with spin–orbit coupling": {"electrons": 0.271, "holes": 0.178}}, "alignment_as_calculated": "of type I, with both carriers in the first layer, though its smaller barrier is near enough to zero for the method's error to change the type", "fields_along_0001_in_the_superlattices_layers_MV_per_cm": [-1.2, 1.1], "first_layer": {"material": "Al0.0625Ga0.9375N", "cell": "one special quasirandom structure of 32 atoms", "unstrained_a_by_Vegards_law_A": 3.177, "mean_strain_in_plane_percent": 0.16, "strain_along_growth_axis_percent": -0.05, "mean_tensile_stress_in_plane_GPa": 0.8, "mean_bond_lengths_A": {"Al–N": 1.897, "Ga–N": 1.948}, "band_gap_eV": {"HSE06": 3.349, "HSE06 with spin–orbit coupling": 3.346}, "HSE06_valleys_above_conduction_edge_eV": {"Γ": [0.0], "U": [2.1, 2.1, 2.1], "K": [2.98], "M": [3.01, 3.01, 3.01]}, "r2SCAN_splitting_of_top_two_valence_bands_by_strain_and_the_cells_low_symmetry_eV": 0.004, "structure_before_relaxing": {"cell_A": [[6.364, 0.0, 0.0], [-3.182, 5.511, 0.0], [0.0, 0.0, 10.326]], "symbols": ["Al", "N", "Ga", "N", "Ga", "N", "Ga", "N", "Ga", "N", "Ga", "N", "Ga", "N", "Ga", "N", "Ga", "N", "Ga", "N", "Ga", "N", "Ga", "N", "Ga", "N", "Ga", "N", "Ga", "N", "Ga", "N"], "positions_A": [[0.0, 1.837, 1.291], [0.0, 1.837, 3.227], [1.591, 0.919, 3.872], [1.591, 0.919, 0.645], [0.0, 1.837, 6.454], [0.0, 1.837, 8.39], [1.591, 0.919, 9.035], [1.591, 0.919, 5.809], [-1.591, 4.593, 1.291], [-1.591, 4.593, 3.227], [0.0, 3.674, 3.872], [0.0, 3.674, 0.645], [-1.591, 4.593, 6.454], [-1.591, 4.593, 8.39], [0.0, 3.674, 9.035], [0.0, 3.674, 5.809], [3.182, 1.837, 1.291], [3.182, 1.837, 3.227], [4.773, 0.919, 3.872], [4.773, 0.919, 0.645], [3.182, 1.837, 6.454], [3.182, 1.837, 8.39], [4.773, 0.919, 9.035], [4.773, 0.919, 5.809], [1.591, 4.593, 1.291], [1.591, 4.593, 3.227], [3.182, 3.674, 3.872], [3.182, 3.674, 0.645], [1.591, 4.593, 6.454], [1.591, 4.593, 8.39], [3.182, 3.674, 9.035], [3.182, 3.674, 5.809]]}, "structure_after_relaxing": {"cell_A": [[6.364, 0.0, 0.0], [-3.182, 5.511, 0.0], [0.0, 0.0, 10.33]], "symbols": ["Al", "N", "Ga", "N", "Ga", "N", "Ga", "N", "Ga", "N", "Ga", "N", "Ga", "N", "Ga", "N", "Ga", "N", "Ga", "N", "Ga", "N", "Ga", "N", "Ga", "N", "Ga", "N", "Ga", "N", "Ga", "N"], "positions_A": [[-0.0, 1.837, 1.282], [-0.0, 1.837, 3.179], [1.585, 0.922, 3.859], [1.556, 0.939, 0.671], [0.0, 1.837, 6.452], [-0.0, 1.837, 8.399], [1.588, 0.92, 9.043], [1.589, 0.92, 5.811], [-1.59, 4.594, 1.284], [-1.591, 4.593, 3.234], [-0.0, 3.667, 3.859], [0.0, 3.634, 0.671], [-1.589, 4.594, 6.45], [-1.588, 4.594, 8.404], [-0.0, 3.671, 9.043], [-0.0, 3.672, 5.811], [3.182, 1.836, 1.284], [3.182, 1.837, 3.234], [4.779, 0.922, 3.859], [4.808, 0.939, 0.671], [3.182, 1.835, 6.45], [3.182, 1.834, 8.404], [4.776, 0.92, 9.043], [4.775, 0.92, 5.811], [1.59, 4.594, 1.284], [1.591, 4.593, 3.234], [3.182, 3.674, 3.868], [3.182, 3.674, 0.65], [1.589, 4.594, 6.45], [1.588, 4.594, 8.404], [3.182, 3.674, 9.033], [3.182, 3.674, 5.82]]}}, "second_layer": {"material": "Al0.3125Ga0.6875N", "cell": "one special quasirandom structure of 32 atoms", "unstrained_a_by_Vegards_law_A": 3.157, "mean_strain_in_plane_percent": 0.79, "strain_along_growth_axis_percent": -0.25, "mean_tensile_stress_in_plane_GPa": 3.8, "mean_bond_lengths_A": {"Al–N": 1.904, "Ga–N": 1.953}, "band_gap_eV": {"HSE06": 3.796, "HSE06 with spin–orbit coupling": 3.795}, "HSE06_valleys_above_conduction_edge_eV": {"Γ": [0.0], "U": [1.82, 1.82, 1.81], "K": [2.54], "M": [2.58, 2.58, 2.59]}, "r2SCAN_splitting_of_top_two_valence_bands_by_strain_and_the_cells_low_symmetry_eV": 0.028, "structure_before_relaxing": {"cell_A": [[6.364, 0.0, 0.0], [-3.182, 5.511, 0.0], [0.0, 0.0, 10.182]], "symbols": ["Al", "N", "Ga", "N", "Al", "N", "Ga", "N", "Al", "N", "Ga", "N", "Ga", "N", "Ga", "N", "Ga", "N", "Al", "N", "Ga", "N", "Ga", "N", "Al", "N", "Ga", "N", "Ga", "N", "Ga", "N"], "positions_A": [[0.0, 1.837, 1.273], [0.0, 1.837, 3.182], [1.591, 0.919, 3.818], [1.591, 0.919, 0.636], [0.0, 1.837, 6.364], [0.0, 1.837, 8.273], [1.591, 0.919, 8.909], [1.591, 0.919, 5.727], [-1.591, 4.593, 1.273], [-1.591, 4.593, 3.182], [0.0, 3.674, 3.818], [0.0, 3.674, 0.636], [-1.591, 4.593, 6.364], [-1.591, 4.593, 8.273], [0.0, 3.674, 8.909], [0.0, 3.674, 5.727], [3.182, 1.837, 1.273], [3.182, 1.837, 3.182], [4.773, 0.919, 3.818], [4.773, 0.919, 0.636], [3.182, 1.837, 6.364], [3.182, 1.837, 8.273], [4.773, 0.919, 8.909], [4.773, 0.919, 5.727], [1.591, 4.593, 1.273], [1.591, 4.593, 3.182], [3.182, 3.674, 3.818], [3.182, 3.674, 0.636], [1.591, 4.593, 6.364], [1.591, 4.593, 8.273], [3.182, 3.674, 8.909], [3.182, 3.674, 5.727]]}, "structure_after_relaxing": {"cell_A": [[6.364, 0.0, 0.0], [-3.182, 5.511, 0.0], [0.0, 0.0, 10.204]], "symbols": ["Al", "N", "Ga", "N", "Al", "N", "Ga", "N", "Al", "N", "Ga", "N", "Ga", "N", "Ga", "N", "Ga", "N", "Al", "N", "Ga", "N", "Ga", "N", "Al", "N", "Ga", "N", "Ga", "N", "Ga", "N"], "positions_A": [[-0.003, 1.836, 1.273], [-0.037, 1.817, 3.164], [1.582, 0.918, 3.806], [1.553, 0.902, 0.685], [-0.005, 1.835, 6.351], [-0.003, 1.839, 8.25], [1.581, 0.923, 8.928], [1.556, 0.937, 5.763], [-1.589, 4.593, 1.259], [-1.589, 4.595, 3.149], [-0.0, 3.672, 3.796], [0.002, 3.67, 0.707], [-1.587, 4.592, 6.366], [-1.588, 4.591, 8.317], [0.002, 3.665, 8.939], [0.001, 3.634, 5.753], [3.185, 1.833, 1.273], [3.216, 1.814, 3.225], [4.781, 0.917, 3.802], [4.812, 0.899, 0.68], [3.189, 1.832, 6.354], [3.184, 1.836, 8.313], [4.782, 0.921, 8.93], [4.812, 0.937, 5.706], [1.589, 4.596, 1.271], [1.587, 4.636, 3.169], [3.181, 3.681, 3.795], [3.179, 3.713, 0.695], [1.589, 4.599, 6.356], [1.588, 4.593, 8.307], [3.18, 3.676, 8.939], [3.183, 3.677, 5.742]]}}, "superlattice_before_relaxing": {"cell_A": [[6.364, 0.0, 0.0], [-3.182, 5.511, 0.0], [0.0, 0.0, 30.802]], "symbols": ["Al", "N", "Ga", "N", "Ga", "N", "Ga", "N", "Ga", "N", "Ga", "N", "Ga", "N", "Ga", "N", "Ga", "N", "Ga", "N", "Ga", "N", "Ga", "N", "Ga", "N", "Ga", "N", "Ga", "N", "Ga", "N", "Al", "N", "Ga", "N", "Ga", "N", "Ga", "N", "Ga", "N", "Ga", "N", "Ga", "N", "Ga", "N", "Al", "N", "Ga", "N", "Al", "N", "Ga", "N", "Al", "N", "Ga", "N", "Ga", "N", "Ga", "N", "Ga", "N", "Al", "N", "Ga", "N", "Ga", "N", "Al", "N", "Ga", "N", "Ga", "N", "Ga", "N", "Al", "N", "Ga", "N", "Al", "N", "Ga", "N", "Ga", "N", "Al", "N", "Al", "N", "Ga", "N"], "positions_A": [[-0.0, 1.837, 1.282], [-0.0, 1.837, 3.179], [1.585, 0.922, 3.859], [1.556, 0.939, 0.671], [0.0, 1.837, 6.452], [-0.0, 1.837, 8.399], [1.588, 0.92, 9.043], [1.589, 0.92, 5.811], [-1.59, 4.594, 1.284], [-1.591, 4.593, 3.234], [-0.0, 3.667, 3.859], [-0.0, 3.634, 0.671], [-1.589, 4.594, 6.45], [-1.588, 4.594, 8.404], [-0.0, 3.671, 9.043], [-0.0, 3.672, 5.811], [3.182, 1.836, 1.284], [3.182, 1.837, 3.234], [4.779, 0.922, 3.859], [4.808, 0.939, 0.671], [3.182, 1.835, 6.45], [3.182, 1.834, 8.404], [4.776, 0.92, 9.043], [4.775, 0.92, 5.811], [1.59, 4.594, 1.284], [1.591, 4.593, 3.234], [3.182, 3.674, 3.868], [3.182, 3.674, 0.65], [1.589, 4.594, 6.45], [1.588, 4.594, 8.404], [3.182, 3.674, 9.033], [3.182, 3.674, 5.82], [-0.0, 1.837, 11.612], [-0.0, 1.837, 13.509], [1.585, 0.922, 14.189], [1.556, 0.939, 11.001], [-1.59, 4.594, 11.615], [-1.591, 4.593, 13.565], [-0.0, 3.667, 14.189], [-0.0, 3.634, 11.001], [3.182, 1.836, 11.615], [3.182, 1.837, 13.565], [4.779, 0.922, 14.189], [4.808, 0.939, 11.001], [1.59, 4.594, 11.615], [1.591, 4.593, 13.565], [3.182, 3.674, 14.199], [3.182, 3.674, 10.98], [-0.003, 1.836, 16.768], [-0.037, 1.817, 18.66], [1.582, 0.918, 19.302], [1.553, 0.902, 16.181], [-0.005, 1.835, 21.846], [-0.003, 1.839, 23.745], [1.581, 0.923, 24.423], [1.556, 0.937, 21.258], [-1.589, 4.593, 16.755], [-1.589, 4.595, 18.645], [-0.0, 3.672, 19.291], [0.002, 3.67, 16.202], [-1.587, 4.592, 21.861], [-1.588, 4.591, 23.812], [0.002, 3.665, 24.435], [0.001, 3.634, 21.249], [3.185, 1.833, 16.768], [3.216, 1.814, 18.72], [4.781, 0.917, 19.298], [4.812, 0.899, 16.176], [3.189, 1.832, 21.849], [3.184, 1.836, 23.808], [4.782, 0.921, 24.426], [4.812, 0.937, 21.201], [1.589, 4.596, 16.766], [1.587, 4.636, 18.665], [3.181, 3.681, 19.29], [3.179, 3.713, 16.191], [1.589, 4.599, 21.851], [1.588, 4.593, 23.802], [3.18, 3.676, 24.435], [3.183, 3.677, 21.237], [-0.003, 1.836, 26.972], [-0.037, 1.817, 28.864], [1.582, 0.918, 29.506], [1.553, 0.902, 26.385], [-1.589, 4.593, 26.959], [-1.589, 4.595, 28.849], [-0.0, 3.672, 29.495], [0.002, 3.67, 26.407], [3.185, 1.833, 26.972], [3.216, 1.814, 28.924], [4.781, 0.917, 29.502], [4.812, 0.899, 26.38], [1.589, 4.596, 26.97], [1.587, 4.636, 28.869], [3.181, 3.681, 29.494], [3.179, 3.713, 26.395]]}, "superlattice_after_relaxing": {"cell_A": [[6.364, 0.0, 0.0], [-3.182, 5.511, 0.0], [0.0, 0.0, 30.802]], "symbols": ["Al", "N", "Ga", "N", "Ga", "N", "Ga", "N", "Ga", "N", "Ga", "N", "Ga", "N", "Ga", "N", "Ga", "N", "Ga", "N", "Ga", "N", "Ga", "N", "Ga", "N", "Ga", "N", "Ga", "N", "Ga", "N", "Al", "N", "Ga", "N", "Ga", "N", "Ga", "N", "Ga", "N", "Ga", "N", "Ga", "N", "Ga", "N", "Al", "N", "Ga", "N", "Al", "N", "Ga", "N", "Al", "N", "Ga", "N", "Ga", "N", "Ga", "N", "Ga", "N", "Al", "N", "Ga", "N", "Ga", "N", "Al", "N", "Ga", "N", "Ga", "N", "Ga", "N", "Al", "N", "Ga", "N", "Al", "N", "Ga", "N", "Ga", "N", "Al", "N", "Al", "N", "Ga", "N"], "positions_A": [[-0.004, 1.835, 1.264], [-0.003, 1.836, 3.165], [1.585, 0.923, 3.844], [1.555, 0.938, 0.667], [0.001, 1.836, 6.449], [0.0, 1.836, 8.403], [1.589, 0.919, 9.048], [1.589, 0.92, 5.804], [-1.588, 4.594, 1.277], [-1.59, 4.592, 3.228], [0.001, 3.666, 3.846], [0.002, 3.634, 0.662], [-1.589, 4.594, 6.444], [-1.589, 4.594, 8.406], [-0.001, 3.67, 9.046], [0.001, 3.671, 5.806], [3.19, 1.833, 1.262], [3.185, 1.836, 3.219], [4.779, 0.922, 3.85], [4.814, 0.938, 0.613], [3.182, 1.835, 6.447], [3.182, 1.833, 8.408], [4.775, 0.919, 9.048], [4.775, 0.919, 5.809], [1.591, 4.601, 1.268], [1.591, 4.595, 3.223], [3.182, 3.673, 3.855], [3.183, 3.678, 0.647], [1.589, 4.593, 6.447], [1.588, 4.594, 8.408], [3.182, 3.673, 9.037], [3.181, 3.673, 5.814], [-0.0, 1.838, 11.621], [-0.0, 1.84, 13.522], [1.58, 0.922, 14.21], [1.556, 0.938, 11.013], [-1.589, 4.592, 11.627], [-1.59, 4.591, 13.584], [0.001, 3.666, 14.217], [-0.001, 3.633, 11.009], [3.181, 1.835, 11.63], [3.181, 1.837, 13.59], [4.782, 0.92, 14.205], [4.807, 0.939, 11.013], [1.588, 4.592, 11.623], [1.588, 4.591, 13.579], [3.18, 3.677, 14.22], [3.182, 3.673, 10.992], [-0.004, 1.836, 16.759], [-0.037, 1.817, 18.652], [1.581, 0.918, 19.298], [1.552, 0.901, 16.171], [-0.005, 1.835, 21.846], [-0.003, 1.839, 23.745], [1.581, 0.924, 24.429], [1.555, 0.938, 21.256], [-1.589, 4.593, 16.749], [-1.589, 4.595, 18.638], [-0.0, 3.671, 19.288], [0.001, 3.67, 16.191], [-1.587, 4.593, 21.863], [-1.588, 4.592, 23.814], [0.002, 3.665, 24.438], [0.001, 3.634, 21.246], [3.185, 1.833, 16.761], [3.216, 1.814, 18.714], [4.781, 0.917, 19.294], [4.812, 0.899, 16.162], [3.189, 1.833, 21.85], [3.184, 1.836, 23.81], [4.782, 0.921, 24.43], [4.812, 0.938, 21.198], [1.588, 4.596, 16.758], [1.587, 4.636, 18.657], [3.18, 3.681, 19.288], [3.179, 3.714, 16.18], [1.589, 4.6, 21.852], [1.588, 4.594, 23.803], [3.18, 3.676, 24.439], [3.183, 3.677, 21.235], [-0.003, 1.837, 26.977], [-0.037, 1.817, 28.868], [1.581, 0.918, 29.513], [1.552, 0.903, 26.39], [-1.589, 4.593, 26.964], [-1.588, 4.595, 28.853], [0.0, 3.672, 29.505], [0.002, 3.67, 26.409], [3.184, 1.834, 26.982], [3.217, 1.814, 28.932], [4.782, 0.917, 29.511], [4.811, 0.899, 26.384], [1.588, 4.597, 26.976], [1.587, 4.637, 28.874], [3.181, 3.682, 29.503], [3.179, 3.714, 26.399]]}, "run_times": ["r²SCAN+rVV10 relaxation of a strained layer in VASP, 2 runs (32 atoms): 610 to 1,335 s each on 16 vCPUs (AMD EPYC, Intel Xeon).", "r²SCAN and HSE06 levels of a strained layer in VASP, 2 runs (32 atoms): 1,461 to 3,605 s each on 16 vCPUs (AMD EPYC).", "r²SCAN levels of a strained layer, without and with spin–orbit coupling, in VASP, 2 runs (32 atoms): 455 to 864 s each on 16 vCPUs (AMD EPYC, Intel Xeon).", "r²SCAN relaxation of the superlattice in VASP, 2 runs (96 atoms): 1,191 to 1,576 s each on 60 vCPUs (AMD EPYC, Intel Xeon)."]}